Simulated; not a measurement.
{"material": "amorphous Si₂₁Ge₁₂Te₃₈Se₂₉", "nominal_atomic_percent": {"Ge": 12.0, "Se": 29.0, "Si": 21.0, "Te": 38.0}, "how_its_cells_were_made": "A learned potential (a NEP) cooled 6 melts of about 100 atoms (starting temperature 1200 K) at 0.7 K/ps, under 0.3 GPa, and another, PET-MAD, annealed them. VASP, in r²SCAN+rVV10 without spin, then relaxed each glass's atoms and volume at 0 K. The melts were cooled under a load, which was chosen to bring six trial glasses near their measured densities. So fast a quench leaves more disorder than a real glass has, and the composition may really crystallise or unmix.", "cell": "Number 6 of 6. One cell's values scatter about the glass's.", "atoms_in_the_cell": {"Ge": 12, "Se": 29, "Si": 21, "Te": 38}, "structure": {"method": "A learned potential's quench, last relaxed in r²SCAN+rVV10 by our DFT code.", "cubic_cell_side_angstrom": 15.0, "positions_angstrom": {"Ge": [[8.97, 12.6, 2.66], [11.23, 14.7, 11.53], [13.8, 13.66, 2.02], [2.91, 14.92, 10.68], [3.35, 3.94, 10.76], [9.14, 5.27, 9.56], [9.75, 4.57, 7.26], [12.21, 7.61, 0.52], [3.88, 0.61, 2.77], [10.73, 3.48, 14.87], [7.27, 7.9, 7.41], [9.24, 3.59, 11.44]], "Se": [[4.94, 14.42, 0.95], [13.01, 5.28, 12.7], [14.18, 11.87, 8.89], [5.61, 9.32, 2.53], [10.85, 6.97, 10.04], [8.03, 1.61, 9.22], [8.12, 12.99, 9.63], [3.77, 10.22, 14.5], [11.43, 8.61, 13.45], [3.54, 14.03, 4.63], [6.05, 0.03, 6.86], [5.93, 6.97, 5.67], [4.01, 6.5, 0.55], [5.26, 14.61, 10.56], [13.53, 14.12, 12.02], [1.37, 5.4, 13.06], [6.01, 1.61, 3.46], [8.65, 9.31, 4.38], [9.24, 11.03, 0.89], [7.22, 6.22, 2.34], [11.29, 13.94, 9.26], [2.54, 10.49, 3.84], [5.0, 9.53, 11.03], [0.19, 12.56, 5.35], [11.76, 8.95, 2.45], [1.35, 13.49, 1.7], [6.4, 12.22, 13.12], [8.93, 10.01, 11.22], [8.78, 14.75, 1.65]], "Si": [[5.63, 10.06, 13.15], [11.24, 6.66, 12.27], [1.18, 10.52, 5.66], [14.81, 6.15, 11.55], [0.97, 7.58, 13.84], [13.5, 13.86, 9.76], [11.43, 11.03, 1.6], [0.78, 6.59, 5.87], [6.65, 14.66, 2.45], [8.53, 10.8, 9.07], [7.98, 1.23, 6.92], [3.22, 8.05, 14.06], [11.33, 1.51, 5.55], [8.27, 12.14, 11.76], [9.35, 8.41, 6.37], [1.89, 12.73, 3.74], [1.4, 12.25, 9.07], [13.02, 2.24, 2.86], [5.95, 7.62, 1.06], [5.79, 1.07, 8.89], [6.9, 7.95, 3.84]], "Te": [[14.6, 0.81, 8.54], [7.81, 3.51, 5.84], [11.31, 12.37, 3.77], [14.44, 4.38, 2.91], [6.82, 6.41, 9.51], [9.38, 5.38, 13.38], [3.87, 7.32, 11.68], [11.52, 2.29, 11.69], [4.16, 2.86, 8.44], [11.54, 2.76, 7.76], [9.67, 14.65, 5.95], [9.62, 13.65, 13.23], [13.46, 1.12, 0.69], [7.99, 2.83, 0.31], [0.02, 8.63, 11.73], [6.44, 10.31, 7.83], [14.83, 5.0, 9.32], [2.1, 1.88, 12.03], [5.57, 4.5, 12.27], [14.2, 4.61, 5.66], [3.18, 3.87, 4.57], [6.75, 12.62, 3.96], [2.04, 14.65, 8.12], [2.5, 6.46, 4.01], [2.61, 10.48, 7.79], [10.55, 10.24, 7.65], [14.4, 8.71, 5.65], [1.97, 6.22, 8.09], [11.03, 5.6, 1.63], [7.22, 8.32, 14.0], [2.08, 12.56, 11.46], [13.1, 11.94, 0.02], [10.88, 6.48, 5.88], [7.27, 2.23, 12.71], [14.78, 7.94, 0.95], [1.81, 2.33, 2.64], [13.62, 0.77, 4.82], [10.64, 2.86, 3.53]]}}, "density": {"method": "The volume that VASP's r²SCAN+rVV10 gave after the learned potential's quench.", "known_error": "It was about 4% under the measured density in 32 chalcogenide glasses and films.", "g_per_cm3": 4.23}, "thermal_conductivity": {"method": "Calculated by the harmonic theory of Allen and Feldman, in r²SCAN+rVV10 without spin, by our plane-wave PAW DFT code. That relaxed the cell's atoms again at its volume, to 0.003 eV/Å, and found its force constants by perturbation theory, at 300 eV and Γ. They were interpolated to 4×4×4 wavevectors, with the long-ranged forces of the Born charges. A mode's diffusivity sums its couplings to the others by the heat flux, and we gave that sum's delta function a Gaussian's standard deviation of 0.38 meV, which is four spacings of the lower half of the modes. The modes have Bose–Einstein statistics, and the structure is frozen at every temperature. Anharmonicity, the long free paths of sound waves, any electrons' heat and a film's interfaces are left out.", "known_error": "It usually reads low, and it failed its check on changes. For about 35 chalcogenide glasses and films at room temperature, it gave a median of about 0.75 of the measured value, and 0.6 to 1.15 for eight in ten. Most bulk selenides read about 0.7, as did Ge₂Sb₂Te₅, the best-measured film, while one laboratory's films and two Te-rich glasses mostly read high. It followed the changes among bulk Ge–Ga–Se glasses, but among like tellurides it did worse than assuming none. Other temperatures are unchecked, and many such glasses soften or crystallise below 600 K.", "at_300_k_w_per_m_k": 0.124, "along_x_y_and_z_at_300_k_w_per_m_k": [0.142, 0.112, 0.118], "by_temperature_w_per_m_k": {"100 K": 0.113, "150 K": 0.119, "200 K": 0.121, "250 K": 0.123, "300 K": 0.124, "400 K": 0.125, "500 K": 0.126, "600 K": 0.126}}, "dielectric_response": {"method": "Perturbation theory in r²SCAN+rVV10 by our DFT code, on one shifted k-point, with the ions' part from the harmonic modes at Γ. One soft mode can dominate that part in a cell.", "known_error": "These weren't checked against measurements, and defect levels in a quenched cell's gap can inflate them. In 99 chalcogenide cells the electronic constant was a median 6% above that of a method in VASP, and the static one 9%. In this cell, the program warned that the k-points may be too few for this response.", "electronic_dielectric_constant": 7.82, "static_dielectric_constant": 10.6, "mean_born_charges_e": {"Ge": 1.88, "Se": -1.48, "Si": 2.13, "Te": -0.64}}, "run_times": ["r²SCAN+rVV10 relaxation, perturbation theory with a field and Allen–Feldman sums in our DFT code (100 atoms): 1,011 s on 16 vCPUs (AMD EPYC)."]}